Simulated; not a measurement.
{"material": "R-3m PdCoO₂(01-15) on Cmcm Nb₂B₃(010)", "family": "joints between two conductors", "design": {"substrate": "Nb2B3", "film": "PdCoO2", "fit": 1}, "method": "One abrupt interface between two stoichiometric slabs in vacuum, at 0 K, with the film strained to the substrate. Indices are on the axes of each space group's standard setting. Each crystal was relaxed beforehand in r²SCAN+rVV10 in VASP. The learned potential PET-MAD ranked its faces and endings, and with D3 chose the arrangement, and but for magnetic metals and some other magnets set the film's thinning and inner displacements and each slab's far face, which DFT holds as they are. r²SCAN+rVV10 in our DFT code (PAW, 480 eV, dipole correction) relaxed up to 6 Å on each side of the interface, and the same atoms of each slab alone, for up to three pairs of endings. The values are those of the pair with the highest work of separation less the cost of its two cuts, which is the potential's less what the bare slabs gain in DFT.", "check_against_measurements": {"summary": "The works were compared with published values for 30 pairs. The 6 pairs of solid elements, whose values rest on estimated surface energies, were 0.27 J/m² off (root mean square), but the 24 of a metal on a carbide, nitride or boride, mostly measured as liquid drops and then raised by 28% (the median by which the solid metals' calculated surface energies exceed their liquids' measured surface tensions), were 1.3 J/m² too high on average, and their differences hardly beat predicting none (1.15 against 1.26 J/m²). The work functions of 41 faces, nearly all of elements, were 0.31 eV off, and 0.11 eV too low on average. Works between other compounds, and the distance, are unchecked. About a fifth of the library was added after this comparison: most of its magnets, ordered alloys and semimetals, every crystal of over 24 atoms, and those with Pr, Nd or a noble gas.", "properties": {"work of separation": {"bar": "missed, with an error in a change of 1.18 J/m², against a bar of 0.45 and 1.44 for predicting no change", "least_change_taken_as_resolved": "1.45 J/m²"}, "contact potential": {"bar": "missed, with an error in a change of 0.41 eV, against a bar of 0.30 and 0.82 for predicting no change", "least_change_taken_as_resolved": "0.45 eV"}}}, "warnings": ["Nothing tests how far the two crystals would react in time, or whether this interface could be grown. Other faces, endings or oxygen contents can give very different values."], "substrate": {"formula": "Nb2B3", "space_group": "Cmcm", "lattice_lengths_A": [3.302, 19.476, 3.123], "face": "(010)", "cells_in_the_ending": 1, "outer_planes_before_relaxing": "Nb, B at 0.7 Å, B at 1.7 Å, Nb at 2.6 Å", "on_the_relaxed_bare_face": "each element's outermost atom lies at a depth of 0.0 Å for Nb and 0.7 Å for B", "bare_work_function_eV": 4.16}, "film": {"formula": "PdCoO2", "space_group": "R-3m", "lattice_lengths_A": [2.817, 2.817, 17.74], "face": "(01-15)", "cells_in_the_ending": 1, "outer_planes_before_relaxing": "Pd, CoO₂ at 1.0 Å, Pd at 2.0 Å, CoO₂ at 3.0 Å", "on_the_relaxed_bare_face": "each element's outermost atom lies at a depth of 0.0 Å for Pd, 0.7 Å for O and 0.9 Å for Co", "note": "The lattice lengths are the unstrained crystal's, and the bare levels the strained film's.", "bare_work_function_eV": 4.35}, "fit": "4 cells of PdCoO₂(01-15) on 8 of Nb₂B₃(010), with [12-3-1] along [201], in 82.5 Å² and 256 atoms; the film is strained by +2.5% and −0.4% in the plane and −0.8% along its normal", "values": {"work_of_separation_J_per_m2": 3.95, "shortest_distance_across_A": 2.12, "contact_potential_eV": 0.19}, "standard_errors": {}, "definitions": {"work_of_separation_J_per_m2": "The energy to part the interface into two relaxed slabs, with the film still strained.", "shortest_distance_across_A": "The shortest distance between an atom of the substrate and one of the film.", "contact_potential_eV": "The film's work function less the substrate's, on the bare faces that join."}, "search": ["the learned potential PET-MAD, with D3's dispersion, relaxed 32 placings of 2 pairs of endings, and has a work of separation of 4.02 J/m² for this one", "Nb₂B₃ ends, before relaxing and in one cell of its face, in Nb, B at 0.7 Å, B at 1.7 Å, Nb at 2.6 Å", "PdCoO₂ ends, before relaxing and in one cell of its face, in Pd, CoO₂ at 1.0 Å, Pd at 2.0 Å, CoO₂ at 3.0 Å"], "other_endings": ["in the same DFT with PdCoO₂ ending in CoO₂, Pd at 1.1 Å, CoO₂ at 2.1 Å, which ranks 0.29 J/m² behind: contact potential +1.60 eV and work of separation 3.66 J/m², with a bare work function of 5.76 eV for PdCoO₂ and O–Nb nearest across (its joined cell's furthest atom, of Nb, moved 0.23 Å)"], "bonding": "shortest distance across 2.12 Å (O–Nb, the film's atom first); contacts within 1.17 times their covalent radii and 0.7 Å of both atoms' shortest: O–Nb 8.5 per nm² at 2.12–2.47 Å, Pd–B 3.6 per nm² at 2.14–2.26 Å, Co–Nb 6.1 per nm² at 2.36–2.68 Å, Pd–Nb 14.5 per nm² at 2.38–2.92 Å", "structure": {"cell_A": [[3.123, 6.603, 0.0], [-9.37, 6.603, 0.0], [0.0, 0.0, 43.2]], "symbols": "Nb B B Nb B B Nb B B Nb Nb B B Nb B B Nb B B Nb Nb B B Nb B B Nb B B Nb Nb B B Nb B B Nb B B Nb Nb B B Nb B B Nb B B Nb Nb B B Nb B B Nb B B Nb Nb B B Nb B B Nb B B Nb Nb B B Nb B B Nb B B Nb Nb B B Nb B B Nb B B Nb Nb B B Nb B B Nb B B Nb Nb B B Nb B B Nb B B Nb Nb B B Nb B B Nb B B Nb Nb B B Nb B B Nb B B Nb Nb B B Nb B B Nb B B Nb Nb B B Nb B B Nb B B Nb Nb B B Nb B B Nb B B Nb O Co O Pd O Co O Pd O Co O Pd O Co O Pd O Co O Pd O Co O Pd O Co O Pd O Co O Pd O Co O Pd O Co O Pd O Co O Pd O Co O Pd O Co O Pd O Co O Pd O Co O Pd O Co O Pd O Co O Pd O Co O Pd O Co O Pd O Co O Pd O Co O Pd O Co O Pd O Co O Pd O Co O Pd", "substrate_atoms": 160, "positions_from_the_learned_potential_A": [[-5.46, 8.25, 6.61], [-3.9, 9.9, 7.31], [-5.47, 9.9, 8.25], [-3.9, 8.25, 9.17], [-5.47, 9.9, 10.05], [-3.9, 9.9, 10.95], [-5.47, 8.25, 11.82], [-3.9, 9.91, 12.73], [-5.47, 9.91, 13.7], [-3.9, 8.25, 14.42], [-5.47, 9.91, 16.27], [-3.9, 8.25, 17.0], [-5.47, 8.25, 17.96], [-3.9, 9.91, 18.87], [-5.46, 8.25, 19.75], [-3.9, 8.26, 20.64], [-5.45, 6.58, 21.53], [-3.9, 8.23, 22.44], [-5.45, 8.26, 23.29], [-3.92, 6.55, 24.31], [-5.46, 11.55, 6.61], [-7.03, 6.6, 7.31], [-8.59, 6.6, 8.25], [-3.9, 11.55, 9.17], [-8.59, 6.6, 10.05], [-7.03, 6.6, 10.95], [-5.47, 11.56, 11.82], [-7.03, 6.6, 12.73], [-8.59, 6.6, 13.7], [-7.03, 4.95, 14.42], [-8.59, 6.6, 16.27], [-3.9, 11.56, 17.0], [-5.47, 11.56, 17.96], [-7.03, 6.6, 18.87], [-5.47, 11.56, 19.75], [-3.91, 11.56, 20.64], [-5.47, 9.91, 21.54], [-3.92, 11.55, 22.45], [-5.49, 11.59, 23.35], [-3.97, 9.89, 24.09], [-2.34, 4.95, 6.61], [-0.78, 6.6, 7.31], [-2.34, 6.6, 8.25], [-0.78, 4.95, 9.17], [-2.34, 6.6, 10.05], [-0.78, 6.6, 10.95], [-2.34, 4.95, 11.82], [-0.78, 6.6, 12.73], [-2.34, 6.6, 13.7], [-0.78, 4.95, 14.42], [-2.34, 6.6, 16.27], [-0.78, 4.95, 17.0], [-2.34, 4.95, 17.96], [-0.78, 6.6, 18.87], [-2.34, 4.95, 19.75], [-0.78, 4.95, 20.64], [-2.34, 3.31, 21.54], [-0.78, 4.93, 22.42], [-2.35, 4.97, 23.32], [-0.84, 3.35, 24.21], [-2.34, 8.25, 6.61], [-3.9, 3.3, 7.31], [-2.34, 9.9, 8.25], [-0.78, 8.25, 9.17], [-2.34, 9.9, 10.05], [-3.9, 3.3, 10.95], [-2.34, 8.25, 11.82], [-3.9, 3.3, 12.73], [-2.34, 9.91, 13.7], [-0.78, 8.25, 14.42], [-2.34, 9.91, 16.27], [-0.78, 8.25, 17.0], [-2.34, 8.25, 17.96], [-3.9, 3.3, 18.87], [-2.34, 8.26, 19.75], [-0.78, 8.26, 20.65], [-2.35, 6.61, 21.53], [-0.78, 8.29, 22.46], [-2.35, 8.25, 23.33], [-0.8, 6.59, 24.04], [-5.46, 4.95, 6.61], [-3.9, 6.6, 7.31], [-5.47, 6.6, 8.25], [-3.9, 4.95, 9.17], [-5.47, 6.6, 10.05], [-3.9, 6.6, 10.95], [-5.47, 4.95, 11.82], [-3.9, 6.6, 12.73], [-5.47, 6.6, 13.7], [-3.9, 4.95, 14.42], [-5.47, 6.6, 16.27], [-3.9, 4.95, 17.0], [-5.47, 4.95, 17.96], [-3.9, 6.6, 18.87], [-5.47, 4.95, 19.75], [-3.9, 4.95, 20.65], [-2.35, 9.9, 21.54], [-3.91, 4.96, 22.47], [-5.47, 4.92, 23.34], [-3.88, 3.35, 24.2], [-8.59, 8.25, 6.61], [-7.03, 9.9, 7.31], [0.78, 3.3, 8.25], [-7.03, 8.25, 9.17], [0.78, 3.3, 10.05], [-7.03, 9.9, 10.95], [-8.59, 8.25, 11.82], [-7.03, 9.91, 12.73], [0.78, 3.3, 13.7], [-7.03, 8.25, 14.42], [0.78, 3.3, 16.27], [-7.03, 8.25, 17.0], [-8.59, 8.25, 17.96], [-7.03, 9.91, 18.87], [0.78, 1.65, 19.75], [-7.02, 8.24, 20.63], [-8.6, 6.61, 21.55], [-7.02, 8.23, 22.41], [-8.58, 8.24, 23.29], [-6.91, 6.64, 24.13], [0.78, 4.95, 6.61], [2.34, 6.6, 7.31], [0.78, 6.6, 8.25], [-7.03, 11.55, 9.17], [0.78, 6.6, 10.05], [2.34, 6.6, 10.95], [0.78, 4.95, 11.82], [2.34, 6.6, 12.73], [0.78, 6.6, 13.7], [2.34, 4.95, 14.42], [0.78, 6.6, 16.27], [-7.03, 11.56, 17.0], [0.78, 4.95, 17.96], [2.34, 6.6, 18.87], [0.78, 4.95, 19.76], [-7.03, 11.56, 20.66], [0.78, 3.29, 21.54], [2.35, 4.96, 22.48], [0.8, 4.94, 23.3], [-7.04, 9.71, 24.18], [0.78, 8.25, 6.61], [-0.78, 3.3, 7.31], [-2.34, 3.3, 8.25], [-0.78, 1.65, 9.17], [-2.34, 3.3, 10.05], [-0.78, 3.3, 10.95], [0.78, 8.25, 11.82], [-0.78, 3.3, 12.73], [-2.34, 3.3, 13.7], [-0.78, 1.65, 14.42], [-2.34, 3.3, 16.27], [-0.78, 1.65, 17.0], [0.78, 8.25, 17.96], [-0.78, 3.3, 18.87], [0.78, 8.25, 19.75], [-0.78, 1.65, 20.65], [0.79, 6.61, 21.55], [-0.78, 1.66, 22.46], [-2.34, 1.69, 23.36], [2.45, 6.84, 24.34], [-4.45, 3.64, 36.59], [-2.61, 3.76, 36.38], [-3.07, 5.59, 36.37], [-2.29, 9.0, 35.44], [-2.45, 3.97, 34.58], [-2.9, 5.8, 34.52], [-3.35, 7.64, 34.4], [-3.46, 2.65, 33.48], [-2.8, 5.93, 32.62], [-3.25, 7.75, 32.51], [-1.36, 7.94, 32.38], [-3.81, 4.61, 31.51], [-3.16, 7.88, 30.62], [-1.26, 8.07, 30.5], [-1.71, 9.91, 30.35], [-4.21, 6.57, 29.51], [-1.16, 8.18, 28.63], [-4.72, 3.42, 28.47], [-2.84, 3.65, 28.43], [-2.33, 6.8, 27.59], [-4.52, 3.52, 26.48], [-2.63, 3.81, 26.42], [-3.23, 5.62, 26.15], [-2.45, 8.43, 25.56], [-6.79, 5.3, 36.59], [-4.95, 5.42, 36.38], [-5.41, 7.24, 36.37], [-4.63, 10.65, 35.44], [-4.79, 5.62, 34.58], [-5.25, 7.45, 34.52], [-5.69, 9.29, 34.4], [-5.8, 4.3, 33.48], [-5.14, 7.58, 32.62], [-5.6, 9.4, 32.51], [-3.7, 9.59, 32.38], [-6.16, 6.26, 31.51], [-5.49, 9.53, 30.62], [-3.61, 9.7, 30.48], [-4.04, 11.54, 30.38], [-6.49, 8.21, 29.51], [-3.51, 9.83, 28.55], [-7.05, 5.08, 28.5], [-5.16, 5.26, 28.35], [-4.55, 8.58, 27.24], [-6.92, 5.26, 26.65], [-5.06, 5.34, 26.36], [-5.46, 7.13, 25.94], [-5.49, 11.33, 25.55], [-9.14, 6.95, 36.59], [-7.29, 7.07, 36.38], [-7.76, 8.89, 36.37], [2.39, 5.7, 35.44], [-7.13, 7.27, 34.58], [-7.59, 9.1, 34.52], [1.34, 4.33, 34.4], [-8.15, 5.95, 33.48], [-7.48, 9.23, 32.62], [1.43, 4.45, 32.51], [-6.04, 11.24, 32.38], [-8.5, 7.91, 31.51], [1.55, 4.58, 30.63], [-5.93, 11.36, 30.5], [2.99, 6.6, 30.37], [0.57, 3.22, 29.58], [-5.84, 11.48, 28.61], [-0.03, 0.13, 28.5], [-7.51, 6.91, 28.43], [-6.86, 10.14, 27.49], [0.11, 0.3, 26.5], [-7.35, 7.1, 26.44], [-7.72, 8.91, 26.09], [1.04, 4.99, 25.44], [-2.11, 1.99, 36.59], [-0.27, 2.11, 36.38], [-0.73, 3.94, 36.37], [0.05, 7.35, 35.44], [-0.1, 2.32, 34.58], [-0.56, 4.15, 34.52], [-1.01, 5.99, 34.4], [-1.12, 1.0, 33.48], [-0.45, 4.27, 32.62], [-0.91, 6.1, 32.51], [0.98, 6.29, 32.38], [-1.47, 2.96, 31.51], [-0.81, 6.24, 30.64], [1.1, 6.42, 30.52], [0.63, 8.25, 30.41], [-1.88, 4.92, 29.59], [1.2, 6.56, 28.67], [-2.33, 1.83, 28.55], [-0.42, 1.96, 28.44], [0.09, 5.12, 27.8], [-2.09, 2.08, 26.71], [-0.28, 2.13, 26.41], [-0.76, 3.93, 26.26], [-0.17, 7.17, 26.28]], "relaxed_positions_A": [[-5.46, 8.25, 6.61], [-3.9, 9.9, 7.31], [-5.47, 9.9, 8.25], [-3.9, 8.25, 9.17], [-5.47, 9.9, 10.05], [-3.9, 9.9, 10.95], [-5.47, 8.25, 11.82], [-3.9, 9.91, 12.73], [-5.47, 9.91, 13.7], [-3.9, 8.25, 14.42], [-5.47, 9.91, 16.27], [-3.9, 8.25, 17.0], [-5.47, 8.25, 17.96], [-3.9, 9.91, 18.87], [-5.46, 8.25, 19.76], [-3.9, 8.25, 20.65], [-5.46, 6.59, 21.54], [-3.9, 8.24, 22.47], [-5.45, 8.26, 23.31], [-3.94, 6.56, 24.35], [-5.46, 11.55, 6.61], [-7.03, 6.6, 7.31], [-8.59, 6.6, 8.25], [-3.9, 11.55, 9.17], [-8.59, 6.6, 10.05], [-7.03, 6.6, 10.95], [-5.47, 11.56, 11.82], [-7.03, 6.6, 12.73], [-8.59, 6.6, 13.7], [-7.03, 4.95, 14.42], [-8.59, 6.6, 16.27], [-3.9, 11.56, 17.0], [-5.47, 11.56, 17.96], [-7.03, 6.6, 18.87], [-5.47, 11.56, 19.76], [-3.91, 11.55, 20.66], [-5.47, 9.92, 21.54], [-3.92, 11.54, 22.47], [-5.51, 11.59, 23.37], [-3.98, 9.88, 24.11], [-2.34, 4.95, 6.61], [-0.78, 6.6, 7.31], [-2.34, 6.6, 8.25], [-0.78, 4.95, 9.17], [-2.34, 6.6, 10.05], [-0.78, 6.6, 10.95], [-2.34, 4.95, 11.82], [-0.78, 6.6, 12.73], [-2.34, 6.6, 13.7], [-0.78, 4.95, 14.42], [-2.34, 6.6, 16.27], [-0.78, 4.95, 17.0], [-2.34, 4.95, 17.96], [-0.78, 6.6, 18.87], [-2.34, 4.95, 19.77], [-0.78, 4.95, 20.65], [-2.34, 3.31, 21.57], [-0.78, 4.95, 22.46], [-2.35, 4.99, 23.35], [-0.85, 3.36, 24.25], [-2.34, 8.25, 6.61], [-3.9, 3.3, 7.31], [-2.34, 9.9, 8.25], [-0.78, 8.25, 9.17], [-2.34, 9.9, 10.05], [-3.9, 3.3, 10.95], [-2.34, 8.25, 11.82], [-3.9, 3.3, 12.73], [-2.34, 9.91, 13.7], [-0.78, 8.25, 14.42], [-2.34, 9.91, 16.27], [-0.78, 8.25, 17.0], [-2.34, 8.25, 17.96], [-3.9, 3.3, 18.87], [-2.34, 8.26, 19.76], [-0.78, 8.26, 20.66], [-2.36, 6.61, 21.55], [-0.78, 8.29, 22.5], [-2.35, 8.26, 23.37], [-0.79, 6.61, 24.1], [-5.46, 4.95, 6.61], [-3.9, 6.6, 7.31], [-5.47, 6.6, 8.25], [-3.9, 4.95, 9.17], [-5.47, 6.6, 10.05], [-3.9, 6.6, 10.95], [-5.47, 4.95, 11.82], [-3.9, 6.6, 12.73], [-5.47, 6.6, 13.7], [-3.9, 4.95, 14.42], [-5.47, 6.6, 16.27], [-3.9, 4.95, 17.0], [-5.47, 4.95, 17.96], [-3.9, 6.6, 18.87], [-5.46, 4.95, 19.76], [-3.91, 4.95, 20.66], [-2.35, 9.9, 21.54], [-3.91, 4.96, 22.51], [-5.48, 4.91, 23.37], [-3.9, 3.36, 24.26], [-8.59, 8.25, 6.61], [-7.03, 9.9, 7.31], [0.78, 3.3, 8.25], [-7.03, 8.25, 9.17], [0.78, 3.3, 10.05], [-7.03, 9.9, 10.95], [-8.59, 8.25, 11.82], [-7.03, 9.91, 12.73], [0.78, 3.3, 13.7], [-7.03, 8.25, 14.42], [0.78, 3.3, 16.27], [-7.03, 8.25, 17.0], [-8.59, 8.25, 17.96], [-7.03, 9.91, 18.87], [0.78, 1.65, 19.76], [-7.02, 8.25, 20.64], [-8.59, 6.59, 21.55], [-7.02, 8.24, 22.43], [-8.57, 8.25, 23.3], [-6.93, 6.62, 24.15], [0.78, 4.95, 6.61], [2.34, 6.6, 7.31], [0.78, 6.6, 8.25], [-7.03, 11.55, 9.17], [0.78, 6.6, 10.05], [2.34, 6.6, 10.95], [0.78, 4.95, 11.82], [2.34, 6.6, 12.73], [0.78, 6.6, 13.7], [2.34, 4.95, 14.42], [0.78, 6.6, 16.27], [-7.03, 11.56, 17.0], [0.78, 4.95, 17.96], [2.34, 6.6, 18.87], [0.78, 4.95, 19.76], [-7.03, 11.56, 20.67], [0.77, 3.3, 21.54], [2.34, 4.95, 22.5], [0.8, 4.92, 23.34], [-7.04, 9.71, 24.23], [0.78, 8.25, 6.61], [-0.78, 3.3, 7.31], [-2.34, 3.3, 8.25], [-0.78, 1.65, 9.17], [-2.34, 3.3, 10.05], [-0.78, 3.3, 10.95], [0.78, 8.25, 11.82], [-0.78, 3.3, 12.73], [-2.34, 3.3, 13.7], [-0.78, 1.65, 14.42], [-2.34, 3.3, 16.27], [-0.78, 1.65, 17.0], [0.78, 8.25, 17.96], [-0.78, 3.3, 18.87], [0.78, 8.26, 19.77], [-0.78, 1.65, 20.66], [0.79, 6.59, 21.57], [-0.78, 1.66, 22.49], [-2.34, 1.67, 23.39], [2.51, 6.92, 24.49], [-4.43, 3.64, 36.62], [-2.59, 3.76, 36.42], [-3.05, 5.59, 36.4], [-2.27, 9.0, 35.47], [-2.43, 3.97, 34.61], [-2.89, 5.8, 34.55], [-3.33, 7.64, 34.43], [-3.44, 2.65, 33.51], [-2.78, 5.93, 32.65], [-3.24, 7.75, 32.54], [-1.34, 7.94, 32.42], [-3.8, 4.61, 31.54], [-3.15, 7.87, 30.65], [-1.25, 8.06, 30.54], [-1.7, 9.9, 30.39], [-4.19, 6.56, 29.55], [-1.15, 8.17, 28.66], [-4.7, 3.41, 28.51], [-2.82, 3.64, 28.47], [-2.36, 6.76, 27.64], [-4.5, 3.49, 26.5], [-2.61, 3.78, 26.41], [-3.23, 5.6, 26.19], [-2.5, 8.42, 25.61], [-6.78, 5.3, 36.62], [-4.93, 5.42, 36.42], [-5.4, 7.24, 36.4], [-4.62, 10.65, 35.47], [-4.77, 5.62, 34.61], [-5.23, 7.45, 34.55], [-5.67, 9.29, 34.43], [-5.79, 4.3, 33.51], [-5.12, 7.58, 32.65], [-5.58, 9.4, 32.54], [-3.68, 9.59, 32.42], [-6.14, 6.26, 31.54], [-5.47, 9.53, 30.65], [-3.59, 9.71, 30.51], [-4.02, 11.54, 30.42], [-6.49, 8.2, 29.56], [-3.5, 9.82, 28.59], [-7.03, 5.08, 28.53], [-5.14, 5.25, 28.39], [-4.54, 8.52, 27.35], [-6.92, 5.23, 26.68], [-5.06, 5.31, 26.41], [-5.42, 7.12, 26.03], [-5.51, 11.34, 25.59], [-9.12, 6.95, 36.62], [-7.28, 7.07, 36.42], [-7.74, 8.89, 36.4], [2.41, 5.7, 35.47], [-7.11, 7.27, 34.61], [-7.57, 9.1, 34.55], [1.35, 4.33, 34.43], [-8.13, 5.95, 33.51], [-7.46, 9.23, 32.65], [1.45, 4.45, 32.54], [-6.03, 11.24, 32.42], [-8.48, 7.91, 31.54], [1.57, 4.58, 30.66], [-5.91, 11.36, 30.53], [3.01, 6.6, 30.41], [0.58, 3.22, 29.62], [-5.82, 11.48, 28.64], [-0.0, 0.13, 28.54], [-7.49, 6.91, 28.46], [-6.84, 10.14, 27.52], [0.1, 0.31, 26.53], [-7.33, 7.11, 26.42], [-7.72, 8.94, 26.13], [1.09, 5.05, 25.46], [-2.09, 1.99, 36.62], [-0.25, 2.11, 36.42], [-0.71, 3.94, 36.4], [0.07, 7.35, 35.47], [-0.09, 2.32, 34.61], [-0.54, 4.15, 34.55], [-0.99, 5.99, 34.43], [-1.1, 1.0, 33.51], [-0.44, 4.27, 32.65], [-0.89, 6.1, 32.54], [1.0, 6.29, 32.42], [-1.45, 2.96, 31.54], [-0.79, 6.23, 30.67], [1.11, 6.42, 30.55], [0.65, 8.25, 30.45], [-1.85, 4.9, 29.63], [1.22, 6.55, 28.69], [-2.31, 1.83, 28.59], [-0.41, 1.96, 28.48], [0.12, 5.09, 27.81], [-2.1, 2.03, 26.73], [-0.28, 2.12, 26.44], [-0.75, 3.91, 26.29], [-0.25, 7.15, 26.35]], "largest_force_eV_per_A": 0.071}, "run_times": ["structure search with the learned potential PET-MAD and D3 (256 atoms): 627 s on 16 vCPUs (AMD EPYC).", "r²SCAN+rVV10 relaxation of a slab in our DFT code, 5 runs (96 to 256 atoms): 41 to 876 s each on 16 vCPUs (AMD EPYC).", "r²SCAN+rVV10 single point of a slab in our DFT code, 2 runs (256 atoms): 507 to 956 s each on 60 vCPUs (AMD EPYC, Intel Xeon).", "r²SCAN+rVV10 single point of a slab in our DFT code (160 atoms): 661 s on 16 vCPUs (AMD EPYC).", "r²SCAN+rVV10 single point of a slab in our DFT code, 2 runs (96 atoms): 115 to 180 s each on 16 vCPUs (AMD EPYC, Intel Xeon)."]}